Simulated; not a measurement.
{"material": "amorphous SiO₂/largely crystalline HfO₂ with an oxide layer of 75% Ba and 25% Ca", "family": "dipole layers between amorphous silica and largely crystalline hafnia", "design": {"dopant": "Ca", "codopant": "Ba", "share": 75}, "added_cations_1e14_per_cm2": {"Ba": 5.44, "Ca": 1.81}, "method": "Learned potentials made this structure. NEP89 quenched the two films, and PET-MAD relaxed them, and then, with every mass set to 25 u, melted the middle of the stack at 5000 K, held it at 3200 K for 4.5 ps, cooled it to 1400 K in 9 ps and then to 100 K, and relaxed it. r²SCAN at 500 eV (PAW, Γ point, dipole correction) then relaxed it for up to 12 steps, towards 0.12 eV/Å. Atoms tagged 0 stayed where the potentials put them, and those tagged 2 moved as one body. The undoped stacks' and crystalline oxides' values were calculated beforehand in the DFT code, with the same PAW files. A threshold shift is the vacuum step of a blank, which is the same stack with a layer of HfO₂, less this stack's.", "check_against_measurements": "This method missed its check: for six elements, differences between mean shifts were 0.32 V off, where 0.25 was allowed and predicting no change gives 0.44. That supports a large change's direction, and not its size. The other quantities are unchecked. No measured shift was compared for Ba. No measured shift was compared for Ca.", "limits": "There is no silicon channel, gate metal or fixed charge, and the layer was put at the interface by hand. The potentials have no explicit long-range electrostatics. PET-MAD's energies favour large dipoles more than r²SCAN's do, so it probably exaggerates differences between layers. The slab's free faces can set its gap. The melt's height is fixed by an assumed volume for each oxide, which the added thickness mostly repeats.", "note": "This is one small glass. Its step scatters from glass to glass by 0.6 to 1.2 V, depending on the layer, so only the mean of many is a prediction. A state's shares are as the DFT code divides it among the atoms, and another division would give other shares.", "zero_of_the_shifts": "The blank only adds HfO₂ to HfO₂, which should shift nothing, yet its vacuum step lies 0.26 ± 0.05 V from that of the stack with no layer, for an unknown cause. So the zero of these shifts is unsure by about that much, and those from the blank were mostly more negative than the measured ones.", "threshold_shift_of_all_cells_V": {"mean": -1.33, "standard_error": 0.085, "cells": 128, "mean_from_the_stack_with_no_layer": -1.065}, "r2SCAN": {"vacuum_step_hafnia_less_silica_eV": -1.286, "slab_gap_eV": 4.069, "highest_filled_state_shares": {"Si": 0.04, "O": 0.94, "Hf": 0.0, "Ba": 0.0, "Ca": 0.02}, "lowest_empty_state_shares": {"Si": 0.0, "O": 0.4, "Hf": 0.6, "Ba": 0.0, "Ca": 0.0}, "threshold_shift_V": -0.735, "largest_force_left_eV_per_angstrom": 0.402, "dopants": {"Ba": {"effective_coordination_number": 5.34, "oxygen_bond_angstrom": 2.709, "share_of_its_oxygens_on_Si": 0.71, "share_of_its_oxygens_on_Hf": 0.43}, "Ca": {"effective_coordination_number": 4.29, "oxygen_bond_angstrom": 2.346, "share_of_its_oxygens_on_Si": 0.5, "share_of_its_oxygens_on_Hf": 0.5}}, "Si_O_Si_bridges": 40, "oxygens_on_one_Si": 16, "O_O_bonds": 0}, "structure_from_the_learned_potentials": {"cell_angstrom": [10.5, 10.5, 29.0], "elements": "Si O O Si O O Si O O O O O O O O O O O Si Si O Si O O O O Si Si O O Si O O Si Si O Si O Si Si O O O O Si Si O O O O O O O Si Si O O O Si Si Si O O Si O O O Si O O O Si O Hf Hf O Hf O O O Hf O O Hf O O O O O O Hf Hf Hf O O O O Hf O Hf Hf O O Hf Hf O O Hf O Hf Hf O Hf O Hf O Hf O O O O O Hf O O Hf O O O Hf O O O O O O O O O O O Hf O Hf O Ba Ca Ba O Ba O Ba O Ba O O O Ba O Ca", "tags": "1101100101110010011011110110010001000101000001111001001000110110100010101112221221122122211212112222111212211222211211112211221211212112212211121111111111111111", "positions_angstrom": [[3.212, 10.124, 11.252], [3.445, 6.562, 9.806], [6.627, 9.704, 5.32], [0.837, 1.624, 14.898], [9.336, 5.517, 11.771], [6.718, 4.893, 7.514], [4.509, 2.993, 8.227], [5.84, 3.009, 9.182], [7.6, 8.615, 7.612], [7.318, 5.838, 14.403], [5.232, 7.524, 13.864], [8.195, 10.145, 9.997], [5.556, 5.339, 5.177], [1.045, 4.351, 5.838], [4.099, 9.974, 9.87], [8.348, 3.036, 8.177], [1.243, 9.675, 5.451], [7.707, 4.724, 9.991], [2.298, 7.133, 10.872], [0.204, 8.68, 6.228], [2.564, 8.632, 11.415], [6.705, 0.662, 15.548], [4.087, 10.377, 12.554], [0.987, 7.149, 9.884], [4.457, 6.346, 7.296], [10.104, 1.45, 11.174], [5.961, 6.15, 13.545], [7.862, 9.688, 6.397], [9.864, 2.401, 6.14], [2.172, 0.847, 11.038], [4.021, 10.445, 8.337], [7.293, 3.114, 5.729], [2.915, 6.08, 5.204], [1.113, 1.879, 11.72], [3.371, 5.82, 8.359], [4.822, 3.277, 6.648], [7.117, 3.914, 8.758], [9.043, 7.702, 9.446], [1.555, 5.878, 6.093], [7.819, 5.074, 11.613], [3.652, 4.265, 8.777], [3.831, 10.454, 5.216], [1.917, 5.953, 7.674], [3.85, 1.557, 8.426], [6.113, 4.17, 6.175], [9.454, 10.458, 11.004], [6.432, 8.193, 9.994], [10.017, 8.71, 14.522], [5.13, 4.737, 13.758], [1.891, 1.73, 6.069], [5.171, 9.845, 7.355], [2.203, 6.124, 12.094], [8.015, 0.734, 6.886], [0.844, 2.901, 6.574], [9.256, 10.054, 14.171], [9.223, 9.119, 5.719], [2.683, 10.059, 7.501], [0.941, 3.118, 8.187], [0.022, 8.328, 9.335], [7.706, 8.642, 9.238], [2.395, 0.167, 6.014], [6.56, 6.116, 11.972], [7.764, 10.005, 14.928], [8.362, 2.306, 6.706], [0.145, 9.527, 10.427], [4.749, 7.971, 5.298], [0.517, 7.113, 5.836], [4.431, 6.442, 5.682], [8.937, 10.106, 12.529], [0.293, 8.938, 7.834], [1.369, 3.397, 11.319], [5.069, 9.499, 5.756], [9.279, 5.144, 18.199], [8.554, 1.928, 19.865], [7.474, 3.634, 17.374], [3.723, 8.923, 22.004], [4.84, 7.174, 22.292], [6.205, 0.172, 23.765], [4.374, 8.877, 18.239], [3.721, 5.428, 22.004], [4.838, 0.173, 22.29], [0.848, 3.133, 15.587], [7.264, 0.282, 19.484], [7.504, 8.917, 23.393], [3.723, 1.925, 22.002], [0.463, 6.004, 16.531], [8.973, 5.42, 22.004], [6.249, 1.917, 21.806], [8.648, 0.167, 23.815], [7.075, 1.365, 16.992], [0.309, 6.791, 18.387], [2.255, 8.922, 23.397], [3.06, 5.544, 19.75], [3.399, 3.675, 23.816], [4.426, 7.171, 20.261], [7.224, 3.433, 19.43], [8.648, 3.666, 23.814], [4.837, 3.676, 22.29], [8.652, 7.169, 23.821], [7.5, 1.917, 23.391], [5.664, 0.096, 18.196], [9.76, 8.623, 18.106], [8.557, 3.811, 15.705], [2.252, 1.924, 23.392], [5.699, 7.139, 18.636], [0.956, 3.674, 23.766], [8.974, 8.917, 22.004], [3.163, 9.008, 19.852], [1.677, 0.61, 15.809], [10.092, 7.169, 22.296], [10.088, 3.669, 22.291], [1.003, 8.912, 21.813], [7.503, 5.418, 23.393], [2.032, 0.024, 19.388], [8.384, 8.948, 19.591], [3.404, 7.176, 23.823], [3.108, 1.818, 19.578], [6.936, 8.724, 18.022], [4.513, 0.163, 20.167], [5.957, 3.742, 16.182], [6.251, 8.915, 21.809], [6.211, 7.169, 23.766], [0.262, 3.8, 17.497], [9.385, 2.34, 18.027], [6.206, 3.672, 23.764], [2.252, 5.424, 23.396], [1.652, 2.48, 18.283], [0.999, 1.917, 21.808], [9.705, 6.971, 20.146], [6.991, 3.689, 14.398], [6.25, 5.419, 21.808], [1.978, 7.463, 19.29], [1.0, 5.418, 21.81], [4.148, 5.79, 18.141], [3.755, 3.691, 20.147], [3.398, 0.175, 23.815], [8.972, 1.916, 22.0], [5.413, 10.303, 16.044], [0.961, 7.168, 23.772], [0.957, 0.174, 23.766], [9.582, 3.69, 20.325], [8.187, 5.339, 19.894], [6.879, 5.609, 18.05], [10.088, 0.168, 22.291], [9.83, 0.988, 14.703], [8.28, 7.493, 16.066], [0.433, 0.384, 17.914], [0.244, 5.641, 13.823], [6.528, 1.708, 14.343], [3.854, 4.159, 11.578], [7.234, 7.209, 20.021], [6.33, 9.226, 12.168], [1.361, 1.762, 13.343], [3.595, 3.736, 16.54], [7.497, 3.715, 12.439], [9.687, 0.157, 20.128], [4.382, 1.687, 18.092], [3.372, 9.3, 14.825], [1.405, 4.995, 18.76], [10.435, 4.233, 9.769]]}, "structure_after_r2SCAN": {"cell_angstrom": [10.5, 10.5, 29.0], "elements": "Si O O Si O O Si O O O O O O O O O O O Si Si O Si O O O O Si Si O O Si O O Si Si O Si O Si Si O O O O Si Si O O O O O O O Si Si O O O Si Si Si O O Si O O O Si O O O Si O Hf Hf O Hf O O O Hf O O Hf O O O O O O Hf Hf Hf O O O O Hf O Hf Hf O O Hf Hf O O Hf O Hf Hf O Hf O Hf O Hf O O O O O Hf O O Hf O O O Hf O O O O O O O O O O O Hf O Hf O Ba Ca Ba O Ba O Ba O Ba O O O Ba O Ca", "tags": "1101100101110010011011110110010001000101000001111001001000110110100010101112221221122122211212112222111212211222211211112211221211212112212211121111111111111111", "positions_angstrom": [[3.241, 9.953, 11.274], [3.446, 6.559, 9.789], [6.627, 9.704, 5.32], [0.799, 1.093, 14.907], [9.212, 5.148, 12.046], [6.718, 4.893, 7.514], [4.509, 2.993, 8.227], [5.837, 3.012, 9.178], [7.6, 8.615, 7.612], [7.076, 5.146, 14.512], [4.947, 6.846, 13.876], [8.192, 10.026, 9.93], [5.556, 5.339, 5.177], [1.045, 4.351, 5.838], [4.069, 9.909, 9.848], [8.348, 3.036, 8.177], [1.243, 9.675, 5.451], [7.764, 4.664, 10.003], [2.261, 6.988, 10.864], [0.204, 8.68, 6.228], [2.52, 8.485, 11.414], [6.76, -0.159, 15.245], [4.144, 10.063, 12.567], [0.95, 7.016, 9.874], [4.457, 6.346, 7.296], [10.06, 1.239, 11.25], [5.775, 5.518, 13.633], [7.862, 9.688, 6.397], [9.864, 2.401, 6.14], [2.204, 0.708, 11.141], [4.021, 10.445, 8.337], [7.293, 3.114, 5.729], [2.915, 6.08, 5.204], [1.063, 1.674, 11.771], [3.371, 5.82, 8.359], [4.822, 3.277, 6.648], [7.117, 3.914, 8.758], [9.051, 7.592, 9.386], [1.555, 5.878, 6.093], [7.734, 4.715, 11.669], [3.652, 4.265, 8.777], [3.831, 10.454, 5.216], [1.917, 5.953, 7.674], [3.85, 1.557, 8.426], [6.113, 4.17, 6.175], [9.436, 10.256, 10.956], [6.455, 7.989, 9.973], [10.311, 8.275, 14.244], [4.967, 4.063, 13.692], [1.891, 1.73, 6.069], [5.171, 9.845, 7.355], [2.198, 5.909, 12.023], [8.015, 0.734, 6.886], [0.844, 2.901, 6.574], [9.378, 9.508, 13.985], [9.223, 9.119, 5.719], [2.683, 10.059, 7.501], [0.941, 3.118, 8.187], [0.028, 8.221, 9.292], [7.702, 8.533, 9.228], [2.395, 0.167, 6.014], [6.422, 5.664, 12.064], [7.892, 9.236, 14.683], [8.362, 2.306, 6.706], [0.181, 9.428, 10.355], [4.749, 7.971, 5.298], [0.517, 7.113, 5.836], [4.431, 6.442, 5.682], [8.95, 9.682, 12.399], [0.293, 8.938, 7.834], [1.267, 3.209, 11.376], [5.069, 9.499, 5.756], [9.753, 4.298, 17.84], [8.707, 0.825, 19.608], [7.638, 2.594, 17.032], [4.141, 7.862, 21.653], [5.258, 6.113, 21.942], [6.623, -0.89, 23.414], [4.665, 7.819, 17.896], [4.139, 4.367, 21.654], [5.256, -0.888, 21.94], [0.799, 2.44, 15.835], [7.533, -0.756, 19.141], [7.922, 7.856, 23.043], [4.141, 0.864, 21.652], [0.847, 5.925, 16.054], [9.391, 4.359, 21.654], [6.667, 0.856, 21.456], [9.066, -0.894, 23.465], [7.206, 0.455, 16.7], [0.706, 5.859, 17.972], [2.673, 7.86, 23.047], [3.469, 4.52, 19.388], [3.817, 2.614, 23.466], [4.842, 6.104, 19.908], [7.64, 2.504, 19.18], [9.066, 2.605, 23.464], [5.256, 2.615, 21.94], [9.07, 6.108, 23.471], [7.918, 0.856, 23.04], [5.905, -0.969, 17.832], [10.063, 7.693, 17.853], [8.51, 2.981, 15.306], [2.67, 0.863, 23.042], [6.035, 6.104, 18.213], [1.374, 2.613, 23.416], [9.392, 7.856, 21.653], [3.525, 7.917, 19.551], [1.767, 0.026, 15.603], [10.51, 6.108, 21.945], [10.506, 2.608, 21.941], [1.421, 7.851, 21.463], [7.921, 4.357, 23.043], [2.395, -1.084, 19.11], [8.701, 7.923, 19.284], [3.822, 6.115, 23.473], [3.483, 0.708, 19.415], [7.254, 7.72, 17.65], [4.895, -0.921, 19.856], [6.02, 2.78, 16.022], [6.669, 7.854, 21.459], [6.629, 6.108, 23.416], [0.463, 2.59, 17.912], [9.534, 1.131, 17.787], [6.624, 2.611, 23.414], [2.67, 4.363, 23.046], [1.944, 1.339, 18.304], [1.417, 0.856, 21.458], [10.041, 6.0, 19.827], [6.88, 2.959, 14.174], [6.668, 4.358, 21.458], [2.346, 6.386, 19.063], [1.418, 4.357, 21.46], [4.526, 4.743, 17.78], [4.126, 2.64, 19.836], [3.816, -0.886, 23.464], [9.39, 0.855, 21.65], [5.498, 9.435, 15.709], [1.379, 6.107, 23.421], [1.375, -0.888, 23.415], [10.131, 2.602, 19.887], [8.543, 4.435, 19.503], [7.281, 4.58, 17.749], [10.506, -0.893, 21.941], [9.842, 0.435, 14.601], [8.752, 6.734, 15.664], [0.701, -0.692, 17.725], [0.506, 4.602, 13.722], [6.574, 0.924, 14.069], [3.827, 3.891, 11.451], [7.54, 6.195, 19.658], [6.274, 8.641, 12.295], [1.27, 1.649, 13.406], [3.621, 2.585, 16.313], [7.343, 3.242, 12.213], [9.976, -0.877, 19.837], [4.62, 0.623, 17.839], [3.044, 8.458, 14.552], [1.872, 4.043, 18.24], [10.384, 4.106, 9.789]]}, "run_times": ["melt and quench of 2 cells with the learned potential PET-MAD, 64 runs (160 atoms): 2,040 to 4,809 s each on 4 vCPUs (AMD EPYC, Intel Xeon).", "r²SCAN relaxation, 128 runs (160 atoms): 93 to 1,182 s each on 16 vCPUs (AMD EPYC, Intel Xeon).", "HSE06 single point, 4 runs (160 atoms): 399 to 710 s each on 16 vCPUs (AMD EPYC, Intel Xeon)."]}